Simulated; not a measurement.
{"formula": "RbNpO2(NO3)3", "space_group": "R-3c", "property": "Mössbauer parameters", "of": {"nucleus": "237Np"}, "method": {"name": "r²SCAN", "program": "dft", "known_error": "In our tests its isomer shifts missed 6 measured ones by 6 mm/s on average, of a range of 92."}, "notes": ["The parameters are for atoms at rest. They are calculated with harder PAW data than usual. Velocities are for the γ ray of 59.54 keV. They are calculated without the U, on the structure and in the magnetic order that r²SCAN+U gave. The coupling is eQVzz, for the ground level's tabulated quadrupole moment Q of +3886 mb (Stone, IAEA, INDC(NDS)-0833, 2021).", "The isomer shift is against NpAl₂, from the density at the nucleus by a straight line that is fitted to the measured shifts of 6 sites. So few sites, of which only one is in a metal, make the known error itself unsure. The one of Np(VI) was missed by 16 mm/s when it was left out of the fit. We haven't compared this nucleus's calculated couplings with measured ones.", "Spin–orbit coupling is left out, which can move the gradients at and beside Np. In our tests it moved some heavy elements' by next to nothing, and Bi's in Bi₂Se₃ by over half.", "The gradients are those of the magnetic state, whose order, uneven filling of the orbitals or slight distortion can give a site a gradient or an asymmetry that the structure's symmetry forbids.", "The remaining notes are on the crystal's structure and ground state.", "The ground state's moments on neptunium are the spins alone, without the orbital moments that spin–orbit coupling brings. The real moments on neptunium, and their order, may be quite different, or they may vanish.", "With spin–orbit coupling a gap in r²SCAN+U is usually too narrow, so it needn't be nearer the real one than the gap without.", "r²SCAN+U can choose the wrong magnetic order, or give one to a crystal that really has none."], "caution": "The crystal's structure or ground state is in some doubt; see the notes after the results.", "values": {"sites": {"Np": {"isomer_shift_mm_per_s": -41, "quadrupole_coupling_mm_per_s": null}}}, "structure": {"cell": {"a": 9.376, "c": 18.852}, "sites": [["Rb", "6b", 0, 0, 0], ["Np", "6a", 0, 0, 0.25], ["N", "18e", 0.3102, 0, 0.25], ["O", "12c", 0, 0, 0.1576], ["O", "18e", 0.4395, 0, 0.25], ["O", "36f", 0.0295, 0.495, 0.9114]], "relaxed_in": "r²SCAN+U (U = 1 eV on Np)", "starting_structure": "a measured one from the Crystallography Open Database"}, "ground_state": {"method": "r²SCAN+U", "program": "dft", "energy_above_hull_meV_per_atom": 0, "magnetic_order": "ferromagnetic", "kind_of_order_is_decided_in_this_method": false}, "notes_on_the_results": {"notes": ["At Np the calculation gives a quadrupole coupling eQVzz of +243.55 mm/s, from Vzz = +124 along c (towards a neighbouring O) and η = 0.04, with Vzz in 10²¹ V/m².", "No quadrupole coupling is given as a value, since the f shell may be partly filled, and this calculation can't be relied on for which of its orbitals are filled.", "No hyperfine field is given, since at Np it usually comes mostly from the 5f electrons' orbital moment, which needs spin–orbit coupling.", "The remaining notes are on the crystal's structure and ground state.", "The magnetic order is undecided, since the lowest states are too close to rank with confidence.", "An order of the f orbitals strains the crystal by up to 0.3% and shifts atoms by up to 0.02 Å, which is averaged out in the structure that is given.", "The electrons with a U may settle in several states, and this is the lowest that a search found in this cell."]}, "run_times": {"this_property": ["r²SCAN single point, 2 runs (32 atoms, spin-polarised): 20 s (24 k-points) and 55 s (80 k-points) on 16 vCPUs (AMD EPYC).", "r²SCAN single point with electric field gradients (32 atoms, 80 k-points, spin-polarised, 800 eV cutoff): 2.0 min on 16 vCPUs (AMD EPYC).", "Together these used 52 vCPU-minutes."]}}